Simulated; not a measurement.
{"formula": "AlVO4", "space_group": "P-1", "property": "point defect", "of": {"defect": "N on O's site", "site": ["O", "2i", 0.1553, 0.3684, 0.6741]}, "method": {"name": "r²SCAN supercell at one k-point, searched from several starting structures in PBEsol, corrected for its size, and set against HSE06's band edges", "program": "VASP 6.6.1, with our DFT code for the band edges and the permittivity, our DFT code for the search for higher spins, and pydefect 0.10.1 for the correction", "known_error": "Twenty-four acceptors' levels were 0.26 eV from measured ones on average, and mostly too deep; formation energies were 0.5 eV off for Schottky and Frenkel pairs, nearly all in halides, and a like calculation of neutral oxygen vacancies was 0.8 eV off."}, "notes": ["N₂ and O₂ are taken as no richer than at 1000 K and 1 bar, and all else is at 0 K.", "The remaining notes are on the crystal's structure and ground state.", "In our tests on thirteen oxides of pentavalent V, the gap in r²SCAN was from 13% narrower than the measured one to 30% wider, and more often wider."], "caution": "Some of these results are doubtful; see the notes after them.", "values": {"host_band_gap_eV": 4.72, "stable_charges": null, "transition_levels": [{"charges": "+2/0", "above_valence_band_eV": null, "below_conduction_band_eV": null}, {"charges": "0/-1", "above_valence_band_eV": 2.31, "below_conduction_band_eV": 2.41}], "formation_energy_with_fermi_level_at_valence_band_top_eV": {"+3": null, "+2": null, "+1": null, "0": 4.04, "-1": 6.35}, "formation_energy_with_fermi_level_in_mid_gap_eV": 3.99, "growth_for_these_energies": {"favours_the_defect": "most", "chemical_potentials_from_elements_at_0_K_eV": {"N": -1.03, "O": -1.98}, "in_equilibrium_with": ["N₂ gas at 1000 K and 1 bar", "solid Al₂O₃ from the Materials Project", "solid V₉O₁₇"]}, "unpaired_electrons": {"+2": null, "0": 1, "-1": 0}, "capture_of_a_carrier": {"charge_before": 0, "captures": "electron", "zero_phonon_line_eV": 2.41, "relaxation_energy_eV": 1.01, "mean_phonon_energy_meV": 79, "huang_rhys_factor": 12.7, "classical_barrier_to_nonradiative_capture_eV": 0.49, "emission_peak_if_radiative_eV": 1.4, "emission_width_at_300_K_eV": 0.7}}, "structure": {"cell": {"a": 6.523, "b": 7.744, "c": 9.12, "alpha": 96.21, "beta": 107.21, "gamma": 101.43}, "sites": [["Al", "2i", 0.0372, 0.1926, 0.4924], ["Al", "2i", 0.2509, 0.8003, 0.0918], ["Al", "2i", 0.4609, 0.383, 0.7101], ["V", "2i", 0.0029, 0.4963, 0.7552], ["V", "2i", 0.196, 0.1002, 0.8438], ["V", "2i", 0.4831, 0.1997, 0.3751], ["O", "2i", 0.0426, 0.2007, 0.9255], ["O", "2i", 0.0492, 0.0233, 0.6427], ["O", "2i", 0.0492, 0.349, 0.3522], ["O", "2i", 0.1553, 0.3684, 0.6741], ["O", "2i", 0.1594, 0.5976, 0.9319], ["O", "2i", 0.2486, 0.6353, 0.2365], ["O", "2i", 0.2529, 0.7972, 0.5326], ["O", "2i", 0.2577, 0.935, 0.9342], ["O", "2i", 0.3546, 0.2267, 0.5239], ["O", "2i", 0.3582, 0.0093, 0.246], ["O", "2i", 0.4562, 0.2427, 0.8612], ["O", "2i", 0.4778, 0.3818, 0.2852]], "relaxed_in": "r²SCAN", "starting_structure": "a calculated one from the Materials Project"}, "ground_state": {"method": "r²SCAN", "program": "our DFT code", "energy_above_hull_meV_per_atom": 0, "magnetic_order": "none"}, "notes_on_the_results": {"notes": ["Charges from +3 to −1 were calculated, in a supercell of 108 atoms whose images lie 10.7 Å apart. There, at one mean-value k-point, away from Γ, VASP relaxed 15 defect structures with PBEsol, and then, with r²SCAN, the best at each charge that the defect held. A relaxation stops, often at its first step in the second functional, once it is predicted to gain under 4 meV more in the first or 8 meV in the second, and that gain is counted. One that runs out of steps may have up to 50 meV left. The size correction (after Kumagai and Oba) uses a static permittivity of 7.8 to 9.4 by axis. Of three sites it is on the one that is lowest at a charge of −1, by 0.33 and 0.37 eV in PBEsol. Its other charges were started only there, and on another site its levels may differ. Of the twelve sites that O has, only three were calculated.", "Aligned by the mean electrostatic potential, HSE06's valence-band top lies 0.73 eV below r²SCAN's, and its conduction-band bottom 0.53 eV above r²SCAN's, whose gap is 3.45 eV with the supercell's settings. Unless it is said below, a deep level stays put while those edges move, so its depth changes by that edge's shift.", "A charge between +2 and 0 may be stable too.", "At a charge of −1, it has 1 V at 1.74 Å and 2 Al at 1.89 Å, where O had 1 V at 1.78 Å and 2 Al at 1.89 Å. At a charge of 0, with one unpaired electron and 58% of the atoms' spin on one N, it has 1 V at 1.83 Å and 2 Al at 1.94 Å, where O had 1 V at 1.78 Å and 2 Al at 1.89 Å. At a charge of +2, with one unpaired electron and 56% of the atoms' spin on one N, it has 1 O at 1.38 Å, 1 V at 1.98 Å and 1 Al at 2.00 Å, where O had 1 V at 1.78 Å and 2 Al at 1.89 Å (of which 1 Al is now 2.42 Å away), and lies 0.6 Å off the site, and one O atom has moved 0.7 Å towards the defect's site.", "Where a closed shell's last filled and first empty orbitals lay close in energy and were at least partly localised, our DFT code relaxed it in r²SCAN both without spin and as a triplet. For the charge of +3, where they lay 0.20 eV apart, the triplet was then relaxed in VASP too, and there it lies 0.19 eV lower than the closed shell, and so takes its place. No state with opposed spins and no net moment was sought.", "At a charge of 0 the defect can capture an electron from the conduction-band bottom, which frees 2.41 eV. The atoms then move, by 1.7 amu^½ Å in mass-weighted distance, and give 1.01 eV to phonons, so the emission peaks at 1.40 eV. Of that relaxation, 0.28 eV is the correction for the cell's size, mostly for the ions' polarisation beyond it. The motion and its forces are only those within the cell. By the forces that set off that motion, the phonons' mean energy is 79 meV, and so the Huang–Rhys factor is 13. That makes the band 0.67 eV wide at half its height in the cold, and 0.70 eV at 300 K. The two states' parabolas cross 0.49 eV up, which is the classical barrier to capture without light. Any error in HSE06's gap passes into these energies. Stiff modes rule the phonons' mean energy, so the Huang–Rhys factor is a lower bound. The electron is taken from its band's edge, though by this method it first traps itself in this crystal, by 0.90 eV, which would lower the zero-phonon line by as much. In our tests in GaN, this method's emission peaks were 0.15 to 0.9 eV too low.", "The size correction reaches 1.8 eV, so the energy at a charge of +3 is less sure. Only the nearest neighbours are listed, so longer bonds may be left out. In such a compound of V, HSE06's gap may be too wide as well as too narrow, and the levels' depths err with it. The edges' error also passes into the formation energies of charged states, and of those with a shallow or localised carrier.", "With two or more holes, this defect may have a lower structure than the search found, since the atoms around it can then bond or move in more ways than were tried. So the values that this is likeliest to change aren't given, and the others are for the structures that were found."]}, "run_times": {"this_property": ["Our DFT code, r²SCAN single point (36 atoms, 24 k-points): 8 s on 16 vCPUs (AMD EPYC).", "Our DFT code, HSE06 single point with band energies (36 atoms, 12 k-points, bands at 4 k-points): 3.2 min on 16 vCPUs (AMD EPYC).", "Our DFT code, r²SCAN single point with band energies (36 atoms, 60 k-points, bands at 4 k-points): 13 s on 16 vCPUs (AMD EPYC).", "Our DFT code, r²SCAN DFPT Γ-point phonons, permittivity and Born charges with their ground state (36 atoms, 24 k-points, further k-points of its own for the field's response): 1.7 min on 16 vCPUs (AMD EPYC).", "pydefect, finite-size charge corrections, 20 runs: 2 to 4 s each on 4 vCPUs, summing to 45 s.", "Our DFT code, r²SCAN relaxation of a supercell's atoms, to compare its spins, 2 runs (108 atoms, 1 k-point): 3.8 min (3 steps) and 9.4 min (spin-polarised, 8 steps) on 4 vCPUs (Intel Xeon).", "Its runs, timed or not, include those on the perfect crystal, and any on an element, but not those behind its hull of competing phases."]}}